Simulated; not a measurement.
{"formula": "C15H13N5O", "space_group": "P-1", "property": "Bader charges", "method": {"name": "r²SCAN+rVV10, with Bader's analysis of an all-electron density by linearised augmented plane waves (LAPW), on the structure that was relaxed by PAW", "program": "dft", "known_error": "We give no figure for the error by LAPW, which is used since the crystal has a C–C bond under 1.3 Å. How the electrons of a short C–C bond, triple or double, are divided between its two carbons is sensitive to the method and the basis, so those carbons' own charges are less sure than an element's mean."}, "notes": ["Sites are numbered by element in the order of the structure's list, and are given only where an element's atoms differ by 0.05 e or more.", "A Bader charge is not an oxidation state: in a salt it's usually smaller, and in an alloy it also counts how the atoms share the space.", "Our own script averages the atoms' charges, and gives any maximum of the density on a bond between two like atoms of a non-metal or metalloid to those atoms.", "The remaining notes are on the crystal's structure and ground state.", "In a crystal of molecules, the gap in r²SCAN+rVV10 was typically 35 to 45% narrower than by G₀W₀ in our tests."], "values": {"mean_charges_e": {"C": 0.28, "H": 0.11, "O": -1.21, "N": -0.89}, "charges_of_unlike_sites_e": {"C1": 0.03, "C2": 0.03, "C3": 0.69, "C4": -0.37, "C5": 0.05, "C6": 0.03, "C7": -0.44, "C8": 1.07, "C9": 0.12, "C10": 0.03, "C11": 1.49, "C12": 1.49, "C13": -0.44, "C14": 0.42, "C15": 0.08, "H1": 0.04, "H2": 0.19, "H3": 0.19, "H4": 0.05, "H5": 0.06, "H6": 0.04, "H7": 0.13, "H8": 0.2, "H9": 0.08, "H10": 0.11, "H11": 0.08, "H12": 0.07, "H13": 0.12, "N1": -0.77, "N2": -0.93, "N3": -1.26, "N4": -0.76, "N5": -0.72}, "mean_basin_volumes_Å3": {"C": 10.8, "H": 5.8, "O": 17.7, "N": 13.0}}, "structure": {"cell": {"a": 7.581, "b": 8.043, "c": 12.6, "alpha": 109.11, "beta": 92.03, "gamma": 115}, "sites": [["C", "2i", 0.0285, 0.0505, 0.1333], ["C", "2i", 0.0972, 0.5939, 0.7412], ["C", "2i", 0.0883, 0.5037, 0.2194], ["C", "2i", 0.19, 0.0683, 0.1632], ["C", "2i", 0.1882, 0.0802, 0.6622], ["C", "2i", 0.2413, 0.3799, 0.4806], ["C", "2i", 0.2432, 0.5158, 0.4589], ["C", "2i", 0.266, 0.4685, 0.9624], ["C", "2i", 0.2583, 0.6832, 0.4325], ["C", "2i", 0.2789, 0.6612, 0.3072], ["C", "2i", 0.3116, 0.8602, 0.3007], ["C", "2i", 0.3573, 0.7478, 0.1039], ["C", "2i", 0.3516, 0.2187, 0.6867], ["C", "2i", 0.3812, 0.0771, 0.1935], ["C", "2i", 0.4547, 0.6107, 0.2813], ["H", "2i", 0.0738, 0.6567, 0.6805], ["H", "2i", 0.0429, 0.9598, 0.6432], ["H", "2i", 0.1149, 0.968, 0.8959], ["H", "2i", 0.1472, 0.4847, 0.6973], ["H", "2i", 0.1331, 0.7131, 0.4523], ["H", "2i", 0.2124, 0.7076, 0.8154], ["H", "2i", 0.1874, 0.3122, 0.9105], ["H", "2i", 0.242, 0.2598, 0.4993], ["H", "2i", 0.3915, 0.8155, 0.4884], ["H", "2i", 0.4327, 0.5167, 0.192], ["H", "2i", 0.4652, 0.1958, 0.2763], ["H", "2i", 0.4535, 0.5201, 0.3302], ["H", "2i", 0.4667, 0.0996, 0.1272], ["O", "2i", 0.2961, 0.9871, 0.3792], ["N", "2i", 0.0699, 0.4501, 0.1097], ["N", "2i", 0.2289, 0.5494, 0.0672], ["N", "2i", 0.3538, 0.8881, 0.201], ["N", "2i", 0.4087, 0.6054, 0.9388], ["N", "2i", 0.4675, 0.7842, 0.0284]], "relaxed_in": "r²SCAN+rVV10", "starting_structure": "a measured one from the Crystallography Open Database"}, "ground_state": {"method": "r²SCAN+rVV10", "program": "dft", "energy_above_hull_meV_per_atom": 449, "magnetic_order": "none"}, "notes_on_the_results": {"notes": ["The DFT code warned that the density is so flat near the carbons of a short C–C bond that a maximum could easily appear or vanish there, and that even a small error or strain could then change such an atom's charge by over 1 e.", "The remaining notes are on the crystal's structure and ground state.", "Its volume ends 7% smaller than in the measured structure from which it began. The calculation leaves out thermal and zero-point expansion."]}, "run_times": {"this_property": ["r²SCAN+rVV10 all-electron LAPW single point with Bader charges (68 atoms, 75 k-points): 13 min on 16 vCPUs (Intel Xeon)."]}}